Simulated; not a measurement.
{"material": "amorphous Zr₅₇Ti₂₂Y₂₁ oxide", "family": "amorphous high-κ oxides", "design": {"base": "Zr", "second": "Y", "second_percent": 21, "third": "Ti", "third_percent": 22, "fourth": null, "fourth_percent": 0, "nitrogen": 0}, "nominal_atomic_percent": {"O": 65.46, "Ti": 7.6, "Y": 7.25, "Zr": 19.69}, "method": "One cell of this glass, which learned potentials quenched from the melt and DFT then relaxed. One cell's values scatter about the glass's. Springs kept the hot anions from pairing. So fast a quench leaves more disorder than a real glass has, and the composition may really crystallise or unmix. VASP then calculated the cells in r²SCAN+rVV10 at one k-point, without spin. A cell counts as relaxed if no force is over 0.15 eV/Å. A learned potential proposes how the ions follow a strain or a field, and directions in which it slides are pinned. That can leave one cell's modulus a fifth too high. The moduli are Voigt's averages, an upper bound. Neighbours are counted within 1.32 times the cation's usual distance to its three nearest anions, and their means are over the cations. The mean bond length averages each kind of bond's median. The formation energy is from the elements' crystals and molecules, whose runs had their own cutoff and k-meshes, with no correction. The electrons' responses are plain r²SCAN's. The spectrum is of independent electrons on a finer mesh, with the empty bands raised by HSE06's shift. Tauc's line is fitted where α is 30,000 to 200,000 per cm, and no gap is given where it ends well below the cells' lowest transitions. The index is at 633 nm, from ε∞ in a finite field, with that spectrum's dispersion.", "check_against_measurements": {"summary": "Against measurements on dense films and bulk glasses of oxides and oxynitrides, this method's mean error, and its root-mean-square error in a change, were: density 1% low and 5% (45 cases); Young's modulus 18% low and 21% (29 cases); index 1% high and 3% (34 cases); dielectric constant κ 3% low and 37% (76 cases); Tauc gap 13% low and 23% (31 cases, and 1 with no value). Over amorphous materials of all sorts, they were 1% high and 2% for 50 bond lengths, and 1% high and 13% for 53 coordination numbers. No formation energy or thermal conductivity was compared.", "properties": {"density": {"bar": "met", "least_change_taken_as_resolved": "12%"}, "Young's modulus": {"bar": "missed, with an error in a change of 21% (23% among films), against a bar of 11% and 64% for predicting no change", "least_change_taken_as_resolved": "26%"}, "refractive index": {"bar": "missed, with an error in a change of 4.1% among films, against a bar of 3.5% and 19% for predicting no change", "least_change_taken_as_resolved": "7%"}, "dielectric constant κ": {"bar": "missed, with an error in a change of 37% (45% among films), against a bar of 15% and 90% for predicting no change", "least_change_taken_as_resolved": "57%"}, "Tauc gap": {"bar": "missed, with an error in a change of 23%, against a bar of 9% and 39% for predicting no change", "least_change_taken_as_resolved": "26%"}, "mean bond length": {"bar": "missed, with an error in a change of 2.7% among films, against a bar of 2% and 22% for predicting no change", "least_change_taken_as_resolved": "4%"}, "mean coordination number": {"bar": "missed, with an error in a change of 13% (15% among films), against a bar of 10% and 69% for predicting no change", "least_change_taken_as_resolved": "17%"}}}, "known_limit": "In the comparison with measurements, five of nine films with much La or Zr had a calculated κ of 1.6 to 1.8 times the measured one, though two of LaLuO₃ had a third too little. So a rise in κ that comes from adding either may not be real.", "atoms_in_the_cell": {"O": 68, "Ti": 8, "Y": 8, "Zr": 20}, "density_g_per_cm3": 5.157, "youngs_modulus_gpa": 119.841, "mean_coordination": 6.5, "mean_bond_length_angstrom": 2.144, "formation_energy_ev_per_atom": -3.653, "static_dielectric_constant": 26.401, "refractive_index": 2.199, "tauc_gap_ev": 4.615, "bulk_modulus_gpa": 124.517, "shear_modulus_gpa": 44.731, "electronic_dielectric_constant": 4.652, "hse06_gap_between_levels_at_gamma_ev": 4.739, "failures": [], "structure_from_the_learned_potential": {"cubic_cell_side_angstrom": 10.888, "positions_angstrom": {"O": [[2.712, 8.855, 7.91], [4.791, 6.966, 6.948], [2.335, 3.042, 3.014], [9.961, 6.84, 7.626], [1.938, 5.049, 0.366], [8.293, 7.577, 5.554], [6.448, 2.829, 1.86], [3.557, 9.101, 3.144], [8.739, 9.085, 2.816], [2.715, 10.516, 10.312], [6.393, 3.186, 10.149], [10.829, 3.973, 1.551], [9.123, 2.956, 9.583], [4.973, 0.88, 4.356], [2.616, 4.277, 5.571], [2.09, 10.206, 5.512], [7.449, 6.008, 8.384], [7.034, 0.486, 2.909], [4.65, 5.884, 10.269], [8.264, 3.446, 3.935], [4.229, 6.907, 4.515], [10.823, 3.46, 3.975], [7.158, 6.962, 10.806], [10.131, 0.768, 3.462], [10.299, 9.551, 5.343], [9.581, 7.256, 0.724], [5.228, 8.732, 9.24], [0.863, 1.516, 5.474], [4.254, 0.281, 1.526], [1.33, 1.993, 0.47], [4.258, 3.7, 0.963], [8.043, 6.452, 2.789], [2.726, 1.03, 7.88], [2.434, 5.778, 3.081], [0.851, 9.022, 3.149], [8.328, 9.571, 0.421], [6.21, 8.473, 2.237], [0.257, 10.219, 0.859], [2.274, 5.944, 8.541], [8.8, 8.629, 9.066], [9.983, 5.62, 4.866], [4.976, 2.817, 6.08], [1.46, 3.259, 9.105], [1.416, 6.978, 5.807], [7.4, 9.695, 7.183], [1.836, 0.525, 2.947], [0.523, 0.649, 9.115], [6.5, 5.292, 5.424], [9.119, 3.281, 6.824], [9.797, 0.811, 6.862], [10.539, 5.458, 10.031], [8.987, 0.333, 9.297], [0.104, 9.359, 7.835], [7.044, 1.332, 7.833], [5.774, 9.283, 4.873], [8.319, 4.348, 0.971], [0.551, 7.937, 9.922], [4.815, 6.033, 2.178], [2.391, 7.859, 1.23], [0.068, 6.261, 2.701], [4.698, 4.593, 8.034], [7.132, 0.925, 0.354], [3.728, 2.517, 9.863], [7.639, 1.365, 5.22], [4.728, 3.77, 3.792], [9.498, 1.827, 1.156], [5.14, 0.483, 9.601], [4.684, 10.488, 7.107]], "Ti": [[3.553, 4.292, 2.502], [3.927, 10.008, 8.823], [8.793, 1.744, 8.102], [3.576, 7.205, 2.733], [7.948, 7.951, 1.438], [2.099, 1.449, 9.695], [0.719, 10.42, 4.215], [7.975, 2.654, 0.239]], "Y": [[3.672, 8.649, 5.826], [5.149, 2.376, 8.178], [7.063, 10.223, 9.508], [6.174, 5.052, 0.779], [6.495, 7.208, 4.26], [3.103, 2.092, 4.914], [9.984, 7.789, 3.973], [8.476, 5.387, 6.441]], "Zr": [[10.426, 9.833, 9.921], [8.978, 6.706, 9.647], [0.02, 3.546, 10.455], [6.441, 2.453, 3.852], [0.753, 6.637, 0.722], [3.136, 4.587, 9.737], [0.993, 0.217, 7.098], [5.335, 10.175, 2.958], [2.207, 9.948, 1.49], [1.144, 5.325, 4.643], [4.586, 4.977, 6.01], [8.686, 0.055, 1.895], [9.399, 4.768, 2.796], [6.328, 0.016, 6.035], [0.541, 2.123, 2.372], [5.57, 6.722, 8.747], [5.141, 1.78, 0.438], [1.164, 7.385, 7.927], [9.157, 8.791, 6.943], [9.627, 2.159, 5.185]]}}, "structure_relaxed_by_dft": {"cubic_cell_side_angstrom": 10.886, "positions_angstrom": {"O": [[2.713, 8.846, 7.915], [4.783, 6.953, 6.944], [2.326, 3.053, 3.003], [9.969, 6.844, 7.627], [2.005, 5.059, 0.424], [8.289, 7.581, 5.559], [6.459, 2.819, 1.853], [3.56, 9.099, 3.141], [8.742, 9.094, 2.808], [2.692, 10.5, 10.302], [6.388, 3.174, 10.14], [10.838, 3.996, 1.544], [9.094, 2.952, 9.563], [4.971, 0.876, 4.35], [2.617, 4.271, 5.553], [2.092, 10.202, 5.523], [7.468, 6.004, 8.387], [7.044, 0.482, 2.914], [4.669, 5.883, 10.267], [8.264, 3.444, 3.923], [4.244, 6.903, 4.509], [10.821, 3.459, 3.974], [7.17, 6.966, 10.808], [10.122, 0.776, 3.455], [10.299, 9.559, 5.35], [9.579, 7.235, 0.744], [5.232, 8.725, 9.231], [0.863, 1.509, 5.463], [4.244, 0.276, 1.524], [1.34, 1.994, 0.474], [4.283, 3.699, 0.959], [8.052, 6.459, 2.797], [2.724, 1.04, 7.881], [2.445, 5.793, 3.09], [0.856, 9.023, 3.159], [8.35, 9.567, 0.408], [6.217, 8.47, 2.237], [0.246, 10.245, 0.87], [2.268, 5.947, 8.572], [8.792, 8.629, 9.056], [9.978, 5.625, 4.869], [4.975, 2.809, 6.059], [1.453, 3.262, 9.115], [1.43, 6.981, 5.816], [7.397, 9.7, 7.173], [1.839, 0.534, 2.961], [0.503, 0.677, 9.114], [6.502, 5.277, 5.413], [9.12, 3.276, 6.808], [9.79, 0.807, 6.861], [10.551, 5.425, 10.051], [8.978, 0.335, 9.286], [0.111, 9.369, 7.847], [7.023, 1.332, 7.824], [5.77, 9.282, 4.87], [8.323, 4.342, 0.963], [0.5, 7.914, 9.931], [4.809, 6.037, 2.161], [2.373, 7.864, 1.233], [0.08, 6.256, 2.726], [4.678, 4.578, 8.032], [7.135, 0.919, 0.358], [3.721, 2.507, 9.876], [7.635, 1.365, 5.225], [4.721, 3.771, 3.762], [9.522, 1.84, 1.118], [5.128, 0.474, 9.611], [4.676, 10.48, 7.122]], "Ti": [[3.542, 4.303, 2.479], [3.92, 9.993, 8.832], [8.774, 1.749, 8.086], [3.58, 7.212, 2.729], [7.948, 7.955, 1.421], [2.091, 1.458, 9.687], [0.728, 10.421, 4.225], [7.95, 2.65, 0.237]], "Y": [[3.673, 8.636, 5.823], [5.118, 2.36, 8.17], [7.059, 10.219, 9.491], [6.182, 5.054, 0.784], [6.499, 7.207, 4.262], [3.094, 2.09, 4.897], [9.976, 7.798, 3.974], [8.478, 5.385, 6.446]], "Zr": [[10.417, 9.842, 9.92], [9.008, 6.706, 9.65], [10.872, 3.501, 10.456], [6.442, 2.46, 3.853], [0.761, 6.608, 0.741], [3.145, 4.586, 9.748], [0.989, 0.225, 7.097], [5.343, 10.174, 2.958], [2.201, 9.954, 1.499], [1.138, 5.334, 4.637], [4.581, 4.973, 5.998], [8.701, 0.059, 1.888], [9.393, 4.775, 2.795], [6.307, 0.025, 6.034], [0.543, 2.135, 2.366], [5.584, 6.717, 8.744], [5.136, 1.771, 0.441], [1.166, 7.387, 7.929], [9.152, 8.798, 6.946], [9.621, 2.148, 5.171]]}}, "run_times": ["melt and quench on the learned potential PET-MAD-S 1.6 (with VASP's single points, to correct its pressure), 6 runs (99 to 104 atoms): 5,641 to 8,816 s each on 4 vCPUs (AMD EPYC).", "r²SCAN+rVV10 relaxation in VASP, 6 runs (99 to 104 atoms): 458 to 2,129 s each on 16 vCPUs (AMD EPYC, Intel Xeon).", "r²SCAN response to a field in VASP, 4 runs (99 to 104 atoms): 1,281 to 2,971 s each on 16 vCPUs (AMD EPYC, Intel Xeon).", "r²SCAN+rVV10 force constants in VASP, 4 runs (99 to 104 atoms): 698 to 1,546 s each on 16 vCPUs (AMD EPYC, Intel Xeon).", "r²SCAN+rVV10 elastic constants in VASP, 6 runs (99 to 104 atoms): 788 to 2,043 s each on 16 vCPUs (AMD EPYC, Intel Xeon).", "HSE06 levels in VASP, 4 runs (99 to 104 atoms): 227 to 583 s each on 16 vCPUs (AMD EPYC, Intel Xeon).", "r²SCAN optical spectrum in VASP, 4 runs (99 to 104 atoms): 818 to 1,468 s each on 16 vCPUs (AMD EPYC, Intel Xeon)."]}